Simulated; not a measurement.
{"formula": "Ca2PtZn", "space_group": "P4/mmm", "property": "electric field gradients and quadrupole couplings", "method": {"name": "r²SCAN", "program": "dft", "known_error": "These runs use's own PAW data, which differ from the ground state's."}, "notes": ["The gradients are for atoms at rest. Vzz is the tensor's principal value of largest size. A coupling is the size of eQVzz/h, for the isotope's tabulated quadrupole moment Q (Stone, IAEA, INDC(NDS)-0833, 2021).", "Spin–orbit coupling is left out, which can move the gradients at and beside Pt. In our tests it moved some heavy elements' by next to nothing, and Bi's in Bi₂Se₃ by over half.", "We haven't compared a gradient at Pt with measurement, so the known error doesn't cover it."], "caution": "Some of these results are doubtful; see the notes after them.", "structure": {"cell": {"a": 3.564, "c": 7.062}, "sites": [["Ca", "2g", 0, 0, 0.2336], ["Pt", "1c", 0.5, 0.5, 0], ["Zn", "1d", 0.5, 0.5, 0.5]], "relaxed_in": "r²SCAN", "starting_structure": "a guess, made by putting other elements into a known structure and scaling its cell"}, "values": {"sites": {"Ca": {"Vzz_1e21_V_per_m2": 0.45, "asymmetry": 0.02, "isotope": "43Ca", "quadrupole_coupling_size_MHz": 0.442, "highest_NQR_line_MHz": 0.095}, "Pt": {"Vzz_1e21_V_per_m2": -7.74, "asymmetry": 0.01, "Vzz_axis": "along c"}, "Zn": {"Vzz_1e21_V_per_m2": 1.58, "asymmetry": 0.0, "isotope": "67Zn", "quadrupole_coupling_size_MHz": 4.65, "highest_NQR_line_MHz": 1.39}}}, "ground_state": {"method": "r²SCAN", "program": "dft", "energy_above_hull_meV_per_atom": 117, "magnetic_order": "none"}, "notes_on_the_results": {"notes": ["By Löwdin's projections in the DFT code, Pt's d orbitals hold 9.24 electrons, and dxy + dx²−y² − (dxz + dyz)/2 − dz² is +0.01, with z along the axis of Vzz. These counts move charge from anions to cations, so they compare only between sites with like neighbours, and to about 0.03 electron. A positive imbalance makes Vzz more positive, but uneven p orbitals, which aren't counted, often outweigh it.", "The gradient at Pt is what is left of large parts that cancel.", "At Ca and Zn, a coarser mesh of k-points may change the gradient by up to a quarter, or by 0.04 × 10²¹ V/m² where it is small.", "The remaining notes are on the crystal's structure and ground state.", "The crystal's relaxation began in space group Pmmm with 4 atoms in the primitive cell, and ended within 0.03 Å of the higher symmetry of space group P4/mmm.", "The crystal lies 117 meV per atom above another structure of this formula, one from OQMD in space group P2_1/m."]}, "run_times": {"this_property": ["r²SCAN single point with electric field gradients (4 atoms, 10,648 k-points): 74 s on 4 vCPUs (Intel Xeon).", "r²SCAN single point with electric field gradients on a coarser k-mesh as a check (4 atoms, 4,096 k-points): 51 s on 4 vCPUs (Intel Xeon).", "r²SCAN single point (4 atoms, 2,352 k-points): 36 s on 4 vCPUs (Intel Xeon).", "Together these used 11 vCPU-minutes."]}}